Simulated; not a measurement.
{"formula": "Ca3Ag9In2", "space_group": "Immm", "property": "plasma frequency and Fermi velocity", "method": {"name": "r²SCAN", "program": "The DFT code and BoltzTraP2 26.3.1", "known_error": "In our tests on 28 metals, its plasma frequencies missed the measured ones by 13% in the median and were mostly too high, most of all in the magnets Fe and FeSn, at 1.7 and 2.6 times the measured."}, "notes": ["BoltzTraP2 interpolated the bands from 2349 irreducible k-points. The sums over the Fermi surface are at 300 K, without spin–orbit coupling. The plasma frequency is Drude's, unscreened. All electrons are taken to have one mean free path λ, which isn't calculated. Correlations that make electrons heavier are left out."], "values": {"plasma_frequency_eV": 4.4, "rms_fermi_velocity_1e5_m_per_s": 6.43, "resistivity_times_mean_free_path_1e-16_ohm_m2": 18.1, "lowest_plasma_frequency_eV": 3.68, "highest_plasma_frequency_eV": 5.22, "resistivity_times_mean_free_path_along_best_axis_1e-16_ohm_m2": 13.5, "resistivity_times_mean_free_path_along_worst_axis_1e-16_ohm_m2": 25.2}, "structure": {"cell": {"a": 4.68, "b": 9.58, "c": 13.769}, "sites": [["Ca", "2a", 0, 0, 0], ["Ca", "4i", 0, 0, 0.2926], ["Ag", "2d", 0.5, 0, 0.5], ["Ag", "8l", 0, 0.2842, 0.1334], ["Ag", "8l", 0, 0.3582, 0.3313], ["In", "4h", 0, 0.1909, 0.5]], "relaxed_in": "r²SCAN", "starting_structure": "a calculated one from the Alexandria database"}, "ground_state": {"method": "r²SCAN", "program": "dft", "energy_above_hull_meV_per_atom": 43, "magnetic_order": "none"}, "notes_on_the_results": {"notes": ["The plasma frequency is 5.22 eV along a, 4.15 along c and 3.68 along b, with a root mean square of 4.40. On their own k-mesh, these sums have 0.39 states per eV and atom at the Fermi level.", "The resistivity times λ is 13.5 × 10⁻¹⁶ Ω m² along a, 19.0 along c and 25.2 along b, with a harmonic mean of 18.1."]}, "run_times": {"this_property": ["r²SCAN single point with band energies, 13 runs (14 atoms, 144 k-points): from 13 s (bands at 54 k-points) to 80 s (bands at 335 k-points) on 16 vCPUs, summing to 9.2 min.", "BoltzTraP2, band interpolation and Boltzmann transport, 5 runs (14 atoms): from 6 s (8 bands, 54 irreducible k-points) to 37 s (8 bands, 2,349 irreducible k-points) on 4 vCPUs (AMD EPYC), summing to 65 s.", "Together these used 2.5 vCPU-hours."]}}